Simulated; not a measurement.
{"formula": "Rh2Pt9Zn", "space_group": "P4/mmm", "property": "orbital make-up of the electronic states", "method": {"name": "r²SCAN, with Löwdin's projections of the states", "program": "our DFT code", "known_error": "In our tests on 61 crystals, our DFT code and VASP agreed within 0.05 eV on a centre and 1 point on a share nine times in ten, but another choice of orbitals often changes a share by 10 to 60% of itself, and typically moves a centre by 0.1 eV, or by 0.3 for an early metal's d and 0.7 for a metal's p."}, "notes": ["Our DFT code projects the states on free atoms' orbitals, made orthogonal by Löwdin's method, and our own script averages over energy, so counts and shares are approximate.", "A shell's centre is the mean energy of the middle 80% of its filled states, over all its element's atoms, and its marks are the means around their 10% and 90% points. Its count includes its share of the bonds, so a formally empty shell has one too.", "In our tests against measurement (in arXiv:1505.05245 and arXiv:2007.11150), r²SCAN put the d states of Zn and Cd 1.6 to 3.2 eV too high.", "Energies are from the Fermi level, and states are counted down to −12 eV, or −17 for Zn 3d. A shell may have gaps between its marks, so its centre is a mean and needn't be a level. Weight in a distant band can pull a mark far out, and the centre too.", "Densities of states are of both spins, and are converged to about 5%, except beside narrow peaks and in dips. Those at the Fermi level are averaged over about 0.1 eV, so beside a steep edge they take in its tail.", "The rest of the states lies in shells that aren't named, such as most elements' outer s, or in no orbital, as between the atoms. Most metals' empty p shells aren't projected on, so their neighbours' counts and shares take in part of that weight.", "These states are calculated without spin–orbit coupling, which would split Pt 5d."], "caution": "The crystal's structure or ground state is in some doubt; see the notes after the results.", "values": {"filled_shells": {"Rh 4d": {"electrons_per_atom": 8.2, "centre_eV": -2.68, "lower_mark_eV": -5.8, "upper_mark_eV": -0.5}, "Pt 5d": {"electrons_per_atom": 8.9, "centre_eV": -3.55, "lower_mark_eV": -6.2, "upper_mark_eV": -0.9}, "Zn 3d": {"electrons_per_atom": 10.0, "centre_eV": -7.19, "lower_mark_eV": -7.5, "upper_mark_eV": -5.8}}, "states_at_the_fermi_level_per_eV_per_atom": 1.28, "mean_states_per_eV_per_atom_in_ranges_from_the_fermi_level": {"−1.5 to 0 eV": 1.17, "−0.3 to 0 eV": 1.16, "0 to 0.3 eV": 1.22, "0 to 1.5 eV": 0.6}, "shares_at_the_fermi_level_percent": {"Pt 5d": 70, "Rh 4d": 25, "the rest": 5}, "states_at_the_fermi_level_per_eV_per_atom_of_its_element": {"Rh 4d": 1.91, "Pt 5d": 1.2, "Zn 3d": 0.01}}, "structure": {"cell": {"a": 3.893, "c": 11.77}, "sites": [["Rh", "2g", 0, 0, 0.3373], ["Pt", "1c", 0.5, 0.5, 0], ["Pt", "2e", 0, 0.5, 0.5], ["Pt", "2h", 0.5, 0.5, 0.3298], ["Pt", "4i", 0, 0.5, 0.1648], ["Zn", "1a", 0, 0, 0]], "relaxed_in": "r²SCAN", "starting_structure": "a calculated one from the Alexandria database"}, "ground_state": {"method": "r²SCAN", "program": "our DFT code", "energy_above_hull_meV_per_atom": 11, "magnetic_order": "antiferromagnetic", "kind_of_order_is_decided_in_this_method": false}, "notes_on_the_results": {"notes": ["Within 1.5 eV of the Fermi level the density of states, per eV and atom and averaged over about 0.1 eV, is highest (1.35) at −1.45 eV. Within 1.5 eV of the Fermi level it is lowest (0.27) at the upper end of that range.", "The remaining notes are on the crystal's structure and ground state.", "The magnetic order is undecided, since the lowest states are too close to rank with confidence. DFT often gives a metal weak moments that the real one lacks, so this one's may not be real.", "The moments vanish in a run with spin–orbit coupling, so the magnetic order that is given may exist only without it."]}, "run_times": {"this_property": ["Our DFT code, r²SCAN single point with density of states (12 atoms, 243 k-points, 1,734-point k-mesh for the density of states, spin-polarised): 89 s on 16 vCPUs (AMD EPYC)."]}}